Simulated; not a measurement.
{"material": "amorphous Hf₀.₇Y₀.₃O₁.₃₅N₀.₃₄ on GaN", "family": "amorphous insulators on GaN and silicon carbide", "design": {"channel": "GaN", "host": "Hf", "guest": "Y", "share": 0.3, "nitrogen": 0.2}, "what": "one cell of amorphous Hf₀.₇Y₀.₃O₁.₃₅N₀.₃₄", "formula": "Hf26Y11N13O49", "method": "Quenched from the melt with the learned potential PET-MAD, which also gave the vibrations, and relaxed with its cell in r²SCAN (our DFT code). The gap with vibrations is from one snapshot, so its difference from the gap at rest is noisy. A gap is at Γ. It passes over one filled level for every 20 anions, and up to as many empty ones that are spread over fewer than ten atoms. The optical permittivity is from r²SCAN in VASP.", "check_against_measurements": {"summary": "Barriers for holes were compared with 18 photoemission values from three groups, mostly of simple oxides on GaN. A change of insulator within one group's values was 0.63 eV off, against 1.03 eV for predicting no change, but among the metal oxides alone it was hardly better than predicting no change. Barriers for electrons failed the same check (1.6 eV off, no better than no change), and oxynitrides, the interface's own dipole and the other properties are unchecked.", "properties": {"barrier for holes": {"bar": "missed, with an error in a change of 0.63 eV, where 0.5 was allowed and predicting no change gives 1.03", "least_change_taken_as_resolved": "0.65 eV"}}, "failed": {"barrier for electrons": "an error in a change of 1.63 eV, against a bar of 0.50 and 1.60 for predicting no change"}}, "known_limit": "Against 12 measured cases on GaN and SiC, ten of this method's conduction edges were within about 0.8 eV, as often high as low. MgO's was about 3 eV too low, and that of an oxide of Al and Ti 1.5 eV too high. So a change in the barrier for electrons between insulators was no better than predicting none.", "caveats": ["By our own rule, a cell is partly crystallised if its cations' strongest Bragg peak is over half a perfect crystal's. Glassy ones have 0.15 to 0.4 of it, and some lie between.", "The hybrid's gaps of these glasses can miss those of real films by about 2 eV either way. Silica's is 9.9 eV against a measured 8.9 (Afanas'ev and Stesmans, 2000), and MgO's barriers on GaN are 2.3 eV for holes and 0.1 for electrons, against a measured 1.2 and 2.8 (Supardan and colleagues, 2019)."], "quench_ps": 13.8, "partly_crystallised": false, "density_g_cm3": 7.933, "optical_permittivity_zz": 4.429, "gap_ev": {"r2scan": 3.234, "hse06": 4.065, "dielectric_dependent_pbe0": 4.615, "dielectric_dependent_pbe0_with_vibrations": 4.423}, "cations": {"Hf": {"anions_around": 5.923, "median_bond_angstrom": 2.115}, "Y": {"anions_around": 7.0, "median_bond_angstrom": 2.356}}, "largest_force_left_ev_angstrom": 0.053, "structure_from_learned_potential": {"lattice_angstrom": [[11.125, 0.0, 0.0], [0.0, 11.125, 0.0], [0.0, 0.0, 11.125]], "sites_fractional": [["Y", 0.1671, 0.2655, 0.2207], ["Y", 0.3909, 0.2967, 0.7661], ["O", 0.3082, 0.288, 0.583], ["Hf", 0.6379, 0.4769, 0.7338], ["Hf", 0.0796, 0.773, 0.8546], ["O", 0.4771, 0.7258, 0.9055], ["Y", 0.9072, 0.1955, 0.4194], ["Hf", 0.3221, 0.7845, 0.0062], ["O", 0.4674, 0.4512, 0.6622], ["O", 0.8903, 0.7973, 0.8557], ["Hf", 0.5763, 0.6205, 0.0137], ["N", 0.6656, 0.19, 0.0707], ["O", 0.8223, 0.5588, 0.1041], ["Hf", 0.3332, 0.1718, 0.438], ["O", 0.8507, 0.1662, 0.8193], ["O", 0.1666, 0.1365, 0.0684], ["O", 0.8165, 0.7224, 0.5613], ["Y", 0.866, 0.5492, 0.9126], ["O", 0.9842, 0.383, 0.3855], ["O", 0.9911, 0.6103, 0.2553], ["Hf", 0.6244, 0.2208, 0.5498], ["Hf", 0.272, 0.0619, 0.951], ["O", 0.5134, 0.4741, 0.8871], ["N", 0.1436, 0.1883, 0.417], ["O", 0.7944, 0.9355, 0.6684], ["N", 0.5492, 0.4637, 0.139], ["N", 0.5435, 0.3186, 0.4179], ["O", 0.4507, 0.7112, 0.1363], ["Hf", 0.0475, 0.9826, 0.1119], ["O", 0.6014, 0.853, 0.5634], ["Y", 0.5906, 0.1631, 0.2652], ["O", 0.574, 0.6519, 0.6717], ["Hf", 0.8984, 0.3096, 0.726], ["O", 0.7381, 0.3831, 0.9286], ["Hf", 0.1875, 0.6846, 0.5318], ["Hf", 0.6429, 0.6718, 0.4949], ["Hf", 0.4111, 0.444, 0.4862], ["Y", 0.8616, 0.2355, 0.013], ["O", 0.9871, 0.3702, 0.8887], ["Hf", 0.1185, 0.7397, 0.2637], ["O", 0.1736, 0.9165, 0.2354], ["N", 0.0703, 0.8055, 0.4383], ["Y", 0.6747, 0.795, 0.7624], ["Hf", 0.7543, 0.945, 0.4845], ["Hf", 0.4172, 0.9117, 0.5297], ["Hf", 0.8678, 0.9862, 0.8345], ["O", 0.248, 0.6535, 0.3549], ["O", 0.0636, 0.5476, 0.5199], ["O", 0.3912, 0.1564, 0.2709], ["O", 0.6747, 0.4999, 0.5485], ["O", 0.4818, 0.0945, 0.5495], ["N", 0.2579, 0.0034, 0.5062], ["N", 0.0418, 0.2876, 0.6272], ["N", 0.1691, 0.908, 0.9656], ["O", 0.679, 0.961, 0.8817], ["O", 0.7651, 0.3297, 0.2684], ["Hf", 0.146, 0.3833, 0.5025], ["Hf", 0.9673, 0.8409, 0.5967], ["O", 0.4478, 0.8588, 0.3664], ["O", 0.7077, 0.8146, 0.3447], ["Y", 0.8755, 0.5179, 0.5213], ["O", 0.4122, 0.955, 0.9941], ["N", 0.7662, 0.577, 0.3461], ["N", 0.2834, 0.3904, 0.3614], ["O", 0.6928, 0.6256, 0.8703], ["Y", 0.337, 0.5418, 0.2166], ["O", 0.2745, 0.5271, 0.5796], ["O", 0.4579, 0.195, 0.9404], ["O", 0.2217, 0.684, 0.1194], ["O", 0.2329, 0.4178, 0.0981], ["O", 0.58, 0.9852, 0.1641], ["O", 0.6785, 0.7421, 0.114], ["O", 0.9942, 0.3415, 0.1272], ["O", 0.0246, 0.9686, 0.7403], ["O", 0.605, 0.2879, 0.7221], ["O", 0.5059, 0.5779, 0.3897], ["O", 0.8001, 0.2859, 0.5671], ["Hf", 0.1068, 0.9929, 0.3907], ["Hf", 0.6323, 0.4524, 0.309], ["O", 0.3463, 0.7643, 0.6066], ["N", 0.0908, 0.7392, 0.6814], ["O", 0.2641, 0.4361, 0.8293], ["N", 0.7056, 0.1027, 0.4238], ["Hf", 0.1411, 0.4532, 0.9492], ["O", 0.2511, 0.6959, 0.8723], ["Hf", 0.9057, 0.4493, 0.2359], ["Hf", 0.556, 0.828, 0.2323], ["Y", 0.1355, 0.1118, 0.645], ["Hf", 0.5746, 0.0518, 0.9931], ["N", 0.9414, 0.0026, 0.489], ["O", 0.0036, 0.093, 0.2489], ["O", 0.2595, 0.1383, 0.7934], ["O", 0.0493, 0.6079, 0.9366], ["Hf", 0.5796, 0.3386, 0.0024], ["O", 0.913, 0.0388, 0.0047], ["O", 0.8329, 0.4828, 0.7205], ["Y", 0.3771, 0.6114, 0.7473], ["Hf", 0.8264, 0.707, 0.2177], ["O", 0.9583, 0.8284, 0.1714]]}, "structure_after_r2scan": {"lattice_angstrom": [[11.223, -0.341, 0.328], [-0.341, 11.022, 0.073], [0.328, 0.073, 11.164]], "sites_fractional": [["Y", 0.1476, 0.2731, 0.2261], ["Y", 0.3841, 0.3002, 0.7727], ["O", 0.306, 0.2823, 0.5873], ["Hf", 0.6369, 0.4814, 0.7347], ["Hf", 0.0849, 0.7825, 0.8537], ["O", 0.4772, 0.7322, 0.8992], ["Y", 0.9223, 0.1909, 0.4361], ["Hf", 0.3188, 0.7894, 0.0049], ["O", 0.4625, 0.4508, 0.6645], ["O", 0.9034, 0.7985, 0.8924], ["Hf", 0.5689, 0.6228, 0.0086], ["N", 0.6612, 0.1961, 0.067], ["O", 0.8406, 0.5582, 0.0959], ["Hf", 0.3456, 0.1776, 0.4291], ["O", 0.85, 0.1619, 0.8127], ["O", 0.1741, 0.1454, 0.0756], ["O", 0.8159, 0.7226, 0.5447], ["Y", 0.8678, 0.568, 0.8958], ["O", 0.0034, 0.3715, 0.3557], ["O", 0.9826, 0.6111, 0.2689], ["Hf", 0.6265, 0.2255, 0.5501], ["Hf", 0.2807, 0.0716, 0.96], ["O", 0.507, 0.4741, 0.8884], ["N", 0.1526, 0.1852, 0.4189], ["O", 0.7983, 0.9155, 0.681], ["N", 0.5458, 0.4669, 0.1337], ["N", 0.5425, 0.3148, 0.4203], ["O", 0.4495, 0.7124, 0.1308], ["Hf", 0.046, 0.9895, 0.1147], ["O", 0.5977, 0.8558, 0.5669], ["Y", 0.6141, 0.1515, 0.2681], ["O", 0.5671, 0.6503, 0.6698], ["Hf", 0.8961, 0.3132, 0.7183], ["O", 0.7296, 0.3934, 0.9165], ["Hf", 0.1798, 0.6779, 0.5382], ["Hf", 0.6434, 0.6695, 0.4933], ["Hf", 0.4152, 0.4414, 0.4911], ["Y", 0.8553, 0.2422, 0.9985], ["O", 0.9763, 0.3806, 0.8728], ["Hf", 0.1173, 0.7404, 0.2699], ["O", 0.1705, 0.9218, 0.2339], ["N", 0.0782, 0.8028, 0.4477], ["Y", 0.638, 0.8051, 0.7656], ["Hf", 0.7589, 0.9388, 0.4898], ["Hf", 0.4143, 0.9146, 0.5274], ["Hf", 0.8706, 0.9766, 0.8447], ["O", 0.2369, 0.6487, 0.3563], ["O", 0.0598, 0.5294, 0.5229], ["O", 0.424, 0.1392, 0.2741], ["O", 0.6716, 0.5005, 0.5509], ["O", 0.4833, 0.0955, 0.5537], ["N", 0.2628, 0.0047, 0.5024], ["N", 0.0359, 0.2716, 0.6173], ["N", 0.1719, 0.9139, 0.9734], ["O", 0.681, 0.9607, 0.8919], ["O", 0.7588, 0.3305, 0.2536], ["Hf", 0.1517, 0.3782, 0.5004], ["Hf", 0.9642, 0.8328, 0.6007], ["O", 0.4531, 0.8575, 0.3674], ["O", 0.7067, 0.8106, 0.3446], ["Y", 0.8712, 0.5229, 0.509], ["O", 0.4111, 0.9579, 0.0017], ["N", 0.7612, 0.5698, 0.3395], ["N", 0.2973, 0.3834, 0.3613], ["O", 0.6912, 0.6376, 0.863], ["Y", 0.3318, 0.5432, 0.2203], ["O", 0.2737, 0.5229, 0.5767], ["O", 0.4544, 0.1941, 0.9425], ["O", 0.2192, 0.6871, 0.1235], ["O", 0.2227, 0.4299, 0.1053], ["O", 0.5959, 0.9748, 0.1607], ["O", 0.6796, 0.7271, 0.115], ["O", 0.9954, 0.35, 0.1027], ["O", 0.0295, 0.9581, 0.7438], ["O", 0.5996, 0.2912, 0.7208], ["O", 0.5109, 0.5786, 0.3882], ["O", 0.8043, 0.3013, 0.5589], ["Hf", 0.1121, 0.9935, 0.392], ["Hf", 0.6271, 0.4494, 0.2961], ["O", 0.3373, 0.7637, 0.6088], ["N", 0.07, 0.7206, 0.6858], ["O", 0.2558, 0.4373, 0.8398], ["N", 0.7183, 0.101, 0.436], ["Hf", 0.1242, 0.4528, 0.9605], ["O", 0.2536, 0.7158, 0.8627], ["Hf", 0.9064, 0.4462, 0.2253], ["Hf", 0.5604, 0.8171, 0.2336], ["Y", 0.1472, 0.1125, 0.6457], ["Hf", 0.5739, 0.0503, 0.9983], ["N", 0.9441, 0.9942, 0.4923], ["O", 0.0068, 0.0988, 0.2552], ["O", 0.2565, 0.1365, 0.8004], ["O", 0.0538, 0.6111, 0.9409], ["Hf", 0.5739, 0.339, 0.0001], ["O", 0.9208, 0.0497, 0.0053], ["O", 0.8304, 0.4895, 0.7109], ["Y", 0.369, 0.6083, 0.7463], ["Hf", 0.8262, 0.7018, 0.2107], ["O", 0.9592, 0.8317, 0.1823]]}, "run_times": ["r²SCAN and HSE06 on the channel's crystal in our DFT code (4 atoms): 11 s on 16 vCPUs (Intel Xeon).", "melt, quench and vibrations of the glass with PET-MAD, 6 runs (99 atoms): 637 to 1,018 s each on 4 vCPUs (Intel Xeon).", "r²SCAN relaxation of the glass in our DFT code, 6 runs (99 atoms): 242 to 584 s each on 16 vCPUs (Intel Xeon).", "levels of the glass in our DFT code, once with HSE06 and twice with dielectric-dependent PBE0, 6 runs (99 atoms): 622 to 1,097 s each on 16 vCPUs (Intel Xeon).", "melt and quench of the insulator on the channel with PET-MAD, 10 runs (283 atoms): 491 to 1,580 s each on 16 vCPUs (AMD EPYC, Intel Xeon).", "r²SCAN relaxation of the stack in our DFT code, 10 runs (373 atoms): 401 to 989 s each on 16 vCPUs (Intel Xeon)."]}